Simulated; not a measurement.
{"formula": "CuHg2GaS4", "space_group": "I-4", "property": "point defect", "of": {"defect": "Cu vacancy"}, "method": {"name": "HSE06 supercell at one k-point, with the atoms held where r²SCAN left them after a search in PBEsol, and corrected for its size", "program": "VASP 6.6.1, with our DFT code for the band gap and the permittivities, and pydefect 0.10.1 for the correction", "known_error": "This sort of defect wasn't checked systematically, but donors' levels deeper than 0.1 eV were 0.3 eV from measured ones on average, and anion vacancies' 0.5 eV."}, "notes": ["A shallow level's depth isn't the hybrid's own, since the model takes its mass and permittivity from the study in r²SCAN.", "The remaining notes are on the crystal's structure and ground state.", "r²SCAN puts Cu's and Ag's filled d levels too high, so such a compound's gap is typically 0.6 to 1.1 eV too narrow, and can close."], "caution": "Some of these results are doubtful; see the notes after them.", "structure": {"cell": {"a": 5.661, "c": 10.972}, "sites": [["Cu", "2a", 0, 0, 0], ["Hg", "2b", 0, 0, 0.5], ["Hg", "2c", 0, 0.5, 0.25], ["Ga", "2d", 0, 0.5, 0.75], ["S", "8g", 0.2075, 0.2506, 0.8758]], "relaxed_in": "r²SCAN", "starting_structure": "a calculated one from the Alexandria database"}, "values": {"host_band_gap_eV": 0.98, "stable_charges": [0, -1], "transition_levels": [{"charges": "0/-1", "above_valence_band_eV": 0.02, "below_conduction_band_eV": 0.95, "kind": "shallow acceptor"}]}, "ground_state": {"method": "r²SCAN", "program": "our DFT code", "energy_above_hull_meV_per_atom": 17, "magnetic_order": "none"}, "notes_on_the_results": {"notes": ["Charges from +1 to −1 were calculated, in a supercell of 48 atoms whose images lie 10.5 Å apart. There, at one mean-value k-point, away from Γ, VASP relaxed seven defect structures with PBEsol, and then, with r²SCAN, the best at each charge that the defect held. A relaxation stops, often at its first step in the second functional, once it is predicted to gain under 4 meV more in the first or 8 meV in the second, and that gain is counted. One that runs out of steps may have up to 50 meV left. The size correction (after Kumagai and Oba) uses a static permittivity of 16 to 21 by axis, from our DFT code's perturbation theory with r²SCAN. That functional gives this crystal a direct gap of only 0.18 eV, so the permittivity is a rough one, from a coarse k-mesh that avoids the points of high symmetry.", "VASP then ran HSE06 on three of the defect's structures and on the perfect cell, with the atoms held. Those are the states that were stable in r²SCAN or might become so, and the hybrid hasn't tested any other charge. The valence-band top is the perfect cell's highest level, moved by r²SCAN's step from its k-point to the true top, and the gap of 1.0 eV is HSE06's by our DFT code. These values leave out spin–orbit coupling, which narrows the ground state's gap by 0.04 eV.", "As the Fermi level rises through the gap, the defect's charge goes from 0 to −1. (0/−1) is shallow: no deeper state of its hole was found, and a hydrogen-like model with a calculated band mass of 0.54 free-electron masses binds it by roughly 0.024 eV. No positive state was found to be stable in the gap (though the crossing (+1/−1) lies only 0.06 eV inside the valence band).", "Counting from the valence-band top, the study from r²SCAN's energies, in the same gap, has (0/−1) shallow, about 0.024 eV from the valence-band top by a hydrogen-like model.", "At a charge of −1, its 4 nearest S (at first 2.29 Å away) move about 0.05 Å inwards.", "In HSE06 some of the charge is in a band at a charge of 0, so that state is left out.", "These further numbers aren't settled. A state at a charge of 0 isn't counted, since some of the charge is in a band. If it is counted, then by HSE06's own states, at +1, 0 and −1, (0/−1) lies 0.10 eV above the valence-band top. The energy of so spread a hole depends on the cell. At its one k-point, the perfect crystal's highest filled level lies 0.10 eV below the valence-band top, and the hole gains up to 0.12 eV by exchange with itself."]}, "run_times": {"this_property": ["Our DFT code, r²SCAN single point (8 atoms, 4×4×4 k-mesh): 7 s on 4 vCPUs (AMD EPYC).", "Our DFT code, HSE06 single point, 2 runs (8 atoms, 5×5×5 k-mesh): 52 to 75 s each on 16 vCPUs (AMD EPYC).", "Our DFT code, HSE06 single point with band energies (8 atoms, 5×5×5 k-mesh, bands at 3 k-points): 89 s on 16 vCPUs (AMD EPYC).", "Our DFT code, r²SCAN single point with band energies (8 atoms, 5×5×5 k-mesh, bands at 4 k-points): 8 s on 4 vCPUs (AMD EPYC).", "Our DFT code, r²SCAN DFPT permittivity and Born charges with their ground state (8 atoms, 4×4×4 k-mesh): 1.9 min on 16 vCPUs (AMD EPYC).", "Our DFT code, r²SCAN DFPT Γ-point phonons with their ground state (8 atoms, 4×4×4 k-mesh): 7.2 min on 16 vCPUs (AMD EPYC).", "pydefect, finite-size charge corrections, 8 runs: 2 to 3 s each on 4 vCPUs (Intel Xeon), summing to 18 s.", "Its runs, timed or not, include those on the perfect crystal, and the semilocal search for the defect's structures."]}}